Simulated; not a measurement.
{"formula": "Ta2Ir3B5", "space_group": "Imm2", "property": "electric field gradients and quadrupole couplings", "method": {"name": "r²SCAN", "program": "dft", "known_error": "These runs use's own PAW data, which differ from the ground state's."}, "notes": ["The gradients are for atoms at rest. Vzz is the tensor's principal value of largest size. A coupling is the size of eQVzz/h, for the isotope's tabulated quadrupole moment Q (Stone, IAEA, INDC(NDS)-0833, 2021). A site's number counts its element's sites in the structure's order.", "Spin–orbit coupling is left out, which can move the gradients at and beside Ta and Ir. In our tests it moved some heavy elements' by next to nothing, and Bi's in Bi₂Se₃ by over half."], "caution": "Some of these results are doubtful; see the notes after them.", "structure": {"cell": {"a": 2.945, "b": 15.833, "c": 4.7}, "sites": [["Ta", "4d", 0, 0.3533, 0], ["Ir", "2a", 0, 0, 0.5031], ["Ir", "4d", 0, 0.0938, 1.0021], ["B", "2b", 0, 0.5, 0.659], ["B", "4d", 0, 0.2227, 0.197], ["B", "4d", 0, 0.2215, 0.8033]], "relaxed_in": "r²SCAN", "starting_structure": "a calculated one, made by putting other elements into a structure from the Materials Project or the Crystallography Open Database and relaxing it with the learned potential PET-OMat"}, "values": {"sites": {"Ta": {"Vzz_1e21_V_per_m2": 14.2, "asymmetry": 0.5, "isotope": "181Ta", "quadrupole_coupling_size_MHz": 1091, "highest_NQR_line_MHz": 228}, "Ir1": {"Vzz_1e21_V_per_m2": 2.33, "asymmetry": 0.26, "Vzz_axis": "along a", "isotope": "191Ir", "quadrupole_coupling_size_MHz": 46.0, "highest_NQR_line_MHz": 23.2}, "Ir2": {"Vzz_1e21_V_per_m2": 10.7, "asymmetry": 0.42, "Vzz_axis": "along a", "isotope": "191Ir", "quadrupole_coupling_size_MHz": 210, "highest_NQR_line_MHz": 108}, "B1": {"Vzz_1e21_V_per_m2": -0.36, "asymmetry": 0.25, "isotope": "11B", "quadrupole_coupling_size_MHz": 0.355, "highest_NQR_line_MHz": 0.179}, "B2": {"Vzz_1e21_V_per_m2": 0.58, "asymmetry": 0.93, "isotope": "11B", "quadrupole_coupling_size_MHz": 0.568, "highest_NQR_line_MHz": 0.322}, "B3": {"Vzz_1e21_V_per_m2": 0.51, "asymmetry": 0.72, "isotope": "11B", "quadrupole_coupling_size_MHz": 0.505, "highest_NQR_line_MHz": 0.274}}}, "ground_state": {"method": "r²SCAN", "program": "dft", "energy_above_hull_meV_per_atom": 55, "magnetic_order": "none"}, "notes_on_the_results": {"notes": ["By Löwdin's projections in the DFT code, Ir1's d orbitals hold 7.87 electrons, and dxy + dx²−y² − (dxz + dyz)/2 − dz² is 0.00, with z along the axis of Vzz; Ir2's d orbitals hold 7.75 electrons, and dxy + dx²−y² − (dxz + dyz)/2 − dz² is −0.09, with z along the axis of Vzz. These counts move charge from anions to cations, so they compare only between sites with like neighbours, and to about 0.03 electron. A positive imbalance makes Vzz more positive, but uneven p orbitals, which aren't counted, often outweigh it.", "The gradient at Ir1 and Ir2 is less sure than the known error says.", "At Ta, B1, B2 and B3, a coarser mesh of k-points may change the gradient by up to a quarter, or by 0.04 × 10²¹ V/m² where it is small.", "Where the asymmetry is near 1, Vzz's sign and axis say little."]}, "run_times": {"this_property": ["r²SCAN single point with electric field gradients (10 atoms, 3,840 k-points): 4.6 min on 4 vCPUs (Intel Xeon).", "r²SCAN single point with electric field gradients on a coarser k-mesh as a check (10 atoms, 1,875 k-points): 1.7 min on 4 vCPUs (Intel Xeon).", "r²SCAN single point (10 atoms, 972 k-points): 49 s on 4 vCPUs (AMD EPYC).", "Together these used 28 vCPU-minutes."]}}